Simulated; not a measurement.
{"formula": "Cs2KPd3F12", "space_group": "C2", "property": "band gap", "method": {"name": "HSE06, without phonons or spin–orbit coupling", "program": "dft", "known_error": "In our one test on a magnet of a 4d or 5d metal HSE06's gap was about 2 eV wider than the measured one, and in 44 magnetic insulators of 3d metals it missed by 0.7 eV on average."}, "notes": ["Whether the gap is direct is judged in the zone of the magnetic cell, which is twice as large as the crystal's primitive cell and folds its bands.", "The remaining notes are on the crystal's structure and ground state.", "The crystal's structure is within 0.1 Å of space group C2/m.", "r²SCAN can choose the wrong magnetic order, or give one to a crystal that really has none."], "caution": "The crystal's structure or ground state is in some doubt; see the notes after the results.", "values": {"band_gap_eV": 2.31, "gap_type": "indirect", "least_direct_gap_eV": 2.39, "sizes_of_the_largest_moments_within_atomic_spheres_μB": {"Pd": 0.62, "F": 0.12}}, "structure": {"cell": {"a": 13.246, "b": 7.788, "c": 7.232, "beta": 122.91}, "sites": [["Cs", "4c", 0.124, 0, 0.4031], ["K", "2a", 0, 0.5012, 0], ["Pd", "2b", 0, 0.5023, 0.5], ["Pd", "4c", 0.2497, 0.7503, 0.9991], ["F", "4c", 0.0756, 0.6958, 0.7361], ["F", "4c", 0.0793, 0.3136, 0.7386], ["F", "4c", 0.1281, 0.5021, 0.4512], ["F", "4c", 0.1862, 0.0011, 0.9454], ["F", "4c", 0.1913, 0.2849, 0.1894], ["F", "4c", 0.191, 0.7157, 0.1881]], "relaxed_in": "r²SCAN", "starting_structure": "a calculated one from the Alexandria database"}, "ground_state": {"method": "r²SCAN", "program": "dft", "energy_above_hull_meV_per_atom": 23, "band_gap_eV": 0.7, "magnetic_order": "antiferromagnetic"}, "notes_on_the_results": {"notes": ["The remaining notes are on the crystal's structure and ground state.", "The crystal's relaxation began in space group R-3m with 18 atoms in the primitive cell, and didn't keep that symmetry.", "Against the structure on which the magnetic orders were first compared, the lowest one's relaxation strains the crystal by up to 5.1% and shifts atoms by up to 0.65 Å."]}, "run_times": {"this_property": ["HSE06 single point with band energies (36 atoms, 15 k-points, bands at 9 k-points, spin-polarised): 2.2 min on 32 vCPUs (AMD EPYC)."]}}